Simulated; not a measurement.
{"formula": "ZnC2S2O6F6", "space_group": "R-3", "property": "band gap under pressure", "method": {"name": "r²SCAN+rVV10, from cells of slightly less and more volume with the shape and atoms relaxed, at 0 K", "program": "dft", "known_error": "In our tests of r²SCAN on nine mostly stiff crystals without moments, the gap's dE/d ln V was on average 1.0 eV from the measured one and its dE/dP 7 meV per GPa, though a soft crystal's error per GPa can be many times that."}, "notes": ["Its molecules, chains or layers are only weakly bound to one another, so the modulus, and any slope per GPa, is rough.", "The remaining notes are on the crystal's structure and ground state.", "The gap in r²SCAN+rVV10 is typically 20 to 30% too narrow, by our tests."], "caution": "Some of these results are doubtful; see the notes after them.", "structure": {"cell": {"a": 4.868, "c": 30.664}, "sites": [["Zn", "3a", 0, 0, 0], ["C", "6c", 0, 0, 0.2212], ["S", "6c", 0, 0, 0.2814], ["O", "18f", 0.0311, 0.39, 0.3738], ["F", "18f", 0.0212, 0.2675, 0.2068]], "relaxed_in": "r²SCAN+rVV10", "starting_structure": "a calculated one from the Materials Cloud three-dimensional crystals database, as copied in the data set Massive Atomic Diversity"}, "values": {"gap_slope_with_pressure_meV_per_GPa": 80.5, "gap_slope_with_log_volume_eV": -1.63, "least_direct_gap_slope_with_log_volume_eV": -0.05, "hydrostatic_bulk_modulus_GPa": 20.3}, "ground_state": {"method": "r²SCAN+rVV10", "program": "dft", "energy_above_hull_meV_per_atom": 127, "band_gap_eV": 6.69, "magnetic_order": "none"}, "notes_on_the_results": {"notes": ["With 2% less and more volume (steps of 0.02 in ln V), and the shape and atoms relaxed, the pressure changes by +0.44 and −0.37 GPa, which is a bulk modulus of 20.3 GPa. Each 1% of volume changes a by 0.36% and c by 0.29%.", "The r²SCAN+rVV10 gap changes by +35 meV when squeezed and by −31 meV when stretched, so dE/d ln V is −1.63 eV and dE/dP is 80.5 meV per GPa.", "The least direct gap changes by +2 meV when squeezed and by 0 meV when stretched, so its dE/d ln V is −0.05 eV and its dE/dP is 2.4 meV per GPa. The two sides differ, so that slope is rough.", "A slope of under 1 eV in the volume is within the method's error, so even its sign is unsure."]}, "run_times": {"this_property": ["r²SCAN+rVV10 relaxation in a fixed cell, 7 runs (17 atoms, 242 k-points): from 9 s (1 step) to 22 s (7 steps) on 16 vCPUs (AMD EPYC), summing to 1.8 min.", "r²SCAN+rVV10 single point with band energies, 3 runs (17 atoms, 49 k-points, bands at 27 k-points): 11 to 12 s each on 4 vCPUs (AMD EPYC), summing to 35 s.", "Together these used 31 vCPU-minutes."]}}